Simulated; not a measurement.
{"formula": "Sc12Ni6Sn", "space_group": "Im-3", "property": "magnetic ground state among collinear orders", "method": {"name": "r²SCAN", "program": "dft", "known_error": "On metals of V to Ni other than oxides and halides in our tests, it told rightly whether a magnet has a net moment or is an antiferromagnet in 82 of 96, made strong magnets' net moments 14% too large on average, and gave moments to 13 of 22 that have no magnetic order. Its competing phases and elements may have used any of our builds. Put on one zero, their energies agreed within 0.13 meV per atom in nine of ten, but about one magnetic run in fifty ended in another state."}, "notes": ["The moments are spins alone, and a site's is that within a sphere whose radius is about 0.4 of its atom's shortest bond.", "The values with spin–orbit coupling rest on a further run, with no atom moved and the spins started along c. All the others leave it out."], "caution": "Some of these results are doubtful; see the notes after them.", "values": {"magnetic_order": "ferromagnetic", "kind_of_order_is_decided_in_this_method": false, "net_moment_μB_per_formula_unit": 1.46, "magnetisation_T": 0.046, "site_moments_μB": {"Sc": 0.04, "Ni": 0.04}, "spin_polarisation_at_fermi_level_percent": -32, "with_spin_orbit": {"net_spin_moment_μB_per_formula_unit": 1.47}, "without_it_on_the_same_k_points": {"net_spin_moment_μB_per_formula_unit": 1.48}, "list_of_orders": [{"order": "parallel spins", "energy_meV_per_magnetic_atom": 0}, {"order": "no moments", "energy_meV_per_magnetic_atom": 1.1}]}, "structure": {"cell": {"a": 9.019}, "sites": [["Sc", "24g", 0, 0.1895, 0.2996], ["Ni", "12e", 0.1299, 0, 0.5], ["Sn", "2a", 0, 0, 0]], "relaxed_in": "r²SCAN", "starting_structure": "a calculated one from the Alexandria database"}, "ground_state": {"method": "r²SCAN", "program": "dft", "energy_above_hull_meV_per_atom": 10}, "notes_on_the_results": {"notes": ["By their coarse meshes of k-points, the list's energies can be several meV off.", "The polarisation is averaged over about 0.1 eV, and is negative since it favours the minority spin.", "The magnetic order is undecided, since the lowest states are too close to rank with confidence. One of them has no moments, and the values are for another. DFT often gives a metal weak moments that the real one lacks, so this one's may not be real.", "This is the lowest state found from eight collinear starts. The list's distances and energies, per Sc or Ni atom, are from rougher runs with fewer k-points, on the structure relaxed from parallel spins. With the full k-points, and relaxed only where that promised a gain, the best other state lies 1.0 meV per Sc or Ni atom higher."]}}